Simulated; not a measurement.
{"formula": "BaCu4S3", "space_group": "Cmcm", "property": "point defect", "of": {"defect": "interstitial Ba"}, "method": {"name": "r²SCAN supercell at one k-point, searched from several starting structures in PBEsol, corrected for its size, and set against HSE06's band edges", "program": "VASP 6.6.1, with our DFT code for the band edges and the permittivity, and pydefect 0.10.1 for the correction", "known_error": "This sort of defect wasn't checked systematically, but donors' levels deeper than 0.1 eV were 0.4 eV from measured ones on average, and anion vacancies' 0.6 eV; formation energies were 0.5 eV off for Schottky and Frenkel pairs, nearly all in halides, and a like calculation of neutral oxygen vacancies was 0.8 eV off."}, "notes": ["Only its likeliest places were calculated, so a lower one may have been missed. Only the nearest neighbours are listed, so longer bonds may be left out.", "The remaining notes are on the crystal's structure and ground state.", "r²SCAN puts Cu's and Ag's filled d levels too high, so such a compound's gap is typically 0.6 to 1.1 eV too narrow, and can close."], "caution": "Some of these results are doubtful; see the notes after them.", "values": {"stable_charges": null, "transition_levels": null, "formation_energy_with_fermi_level_at_valence_band_top_eV": null, "formation_energy_with_fermi_level_in_mid_gap_eV": null}, "structure": {"cell": {"a": 3.93, "b": 14.476, "c": 10.099}, "sites": [["Ba", "4c", 0, 0.2544, 0.25], ["Cu", "8f", 0, 0.092, 0.5218], ["Cu", "8f", 0, 0.5026, 0.1267], ["S", "4c", 0, 0.9422, 0.25], ["S", "8f", 0, 0.3504, 0.5513]], "relaxed_in": "r²SCAN", "starting_structure": "a measured one from the Crystallography Open Database"}, "ground_state": {"method": "r²SCAN", "program": "our DFT code", "energy_above_hull_meV_per_atom": 9, "magnetic_order": "none"}, "notes_on_the_results": {"notes": ["Charges from +2 to 0 were calculated, in a supercell of 80 atoms whose images lie 10.1 Å apart. There, at one mean-value k-point, away from Γ, VASP relaxed seven defect structures with PBEsol, and then, with r²SCAN, the best at each charge that the defect held. A relaxation stops, often at its first step in the second functional, once it is predicted to gain under 4 meV more in the first or 8 meV in the second, and that gain is counted. One that runs out of steps may have up to 50 meV left. The size correction (after Kumagai and Oba) uses a static permittivity of 14 to 29 by axis, from our DFT code's perturbation theory with r²SCAN. That functional gives this crystal a direct gap of only 0.46 eV, so the permittivity is a rough one, from a coarse k-mesh that avoids the points of high symmetry.", "The band edges are HSE06's, by our DFT code, 0.9 eV apart. Aligned by the mean electrostatic potential, HSE06's valence-band top lies 0.63 eV below r²SCAN's, and its conduction-band bottom 0.08 eV above r²SCAN's, whose gap is 0.18 eV with the supercell's settings. Unless it is said below, a deep level stays put while those edges move, so its depth changes by that edge's shift.", "The defect's levels aren't settled, since at a charge of 0 the whole cell rearranged. Started from the same rearrangement, the perfect supercell falls by 0.11 eV in PBEsol, so at the search's rough settings the crystal itself isn't stable.", "The study goes on without counting those runs of the defect, so none of the numbers below is settled. That leaves no calculated state at a charge of 0, though one there may be stable. It may lie far lower, so any formation energy below may be far too high, and any charge beyond those that were calculated is a guess. As the Fermi level rises through the gap, the defect's charge goes from +2 to +1, then 0. (+2/+1) is shallow: no deeper state of its electron was found, and a hydrogen-like model with a calculated band mass of 0.3 free-electron masses binds it by roughly 0.04 eV. (+1/0) isn't settled: at a charge of 0, a state that holds its electron may be missing. It isn't known whether the defect can turn negative.", "At a charge of +2, it has 5 S at 2.80 to 3.16 Å, 7 Cu at 3.07 to 3.37 Å and 1 Ba at 3.28 Å, and 3 Cu atoms have moved 1.2 to 1.3 Å away from it.", "Formation energy, not settled: 4.21 eV with the Fermi level in mid-gap (3.33 eV at the valence-band top and 5.04 eV or less at the conduction-band bottom), under the conditions of growth that favour the defect most, with a chemical potential, counted from the element at 0 K, of −4.19 eV for Ba, in equilibrium with solid BaCu₃S₃ from Alexandria and solid BaCu₂S₂ from our own calculations. Under the conditions that favour it least, it costs 0.18 eV more. These energies put the crystal 9 meV per atom above its competing phases of other formulas, which is within the functional's error, so it is taken as level with them, which narrows the chemical potentials' range or fixes them.", "At a charge of +2 and 0 at least one starting structure didn't settle, or rearranged the whole cell, and is left out."]}, "run_times": {"this_property": ["Our DFT code, r²SCAN single point (16 atoms, 48 k-points): 18 s on 4 vCPUs (AMD EPYC).", "Our DFT code, HSE06 single point with band energies (16 atoms, 81 k-points, bands at 1 k-point): 3.9 min on 16 vCPUs (AMD EPYC).", "Our DFT code, HSE06 single point (16 atoms, 81 k-points): 3.2 min on 16 vCPUs (AMD EPYC).", "Our DFT code, r²SCAN single point with band energies (16 atoms, 81 k-points, bands at 4 k-points): 20 s on 4 vCPUs (AMD EPYC).", "Our DFT code, r²SCAN DFPT permittivity and Born charges with their ground state (16 atoms, 48 k-points): 6.2 min on 16 vCPUs (AMD EPYC).", "Our DFT code, r²SCAN DFPT Γ-point phonons with their ground state (16 atoms, 48 k-points): 50 min on 16 vCPUs (AMD EPYC).", "pydefect, finite-size charge corrections, 7 runs: 2 to 3 s each on 4 vCPUs, summing to 17 s.", "Its runs, timed or not, include those on the perfect crystal, and any on an element, but not those behind its hull of competing phases."]}}